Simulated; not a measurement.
{"material": "amorphous Zr₅₈Hf₄₂ oxynitride with 30% N", "nominal_atomic_percent": {"Hf": 15.33, "N": 19.05, "O": 44.44, "Zr": 21.17}, "how_its_cells_were_made": "The learned potential PET-MAD-S 1.6 cooled 6 melts of about 101 atoms (starting temperature 4300 to 4500 K) at 94 to 300 K/ps, with its pressure corrected to DFT's, to 45% of their starting temperature, and then to 300 K in a few ps. VASP, in r²SCAN+rVV10 without spin, then relaxed each glass's atoms and volume at 0 K. Springs kept the hot anions from pairing. So fast a quench leaves more disorder than a real glass has, and the composition may really crystallise or unmix.", "cell": "Number 5 of 6. One cell's values scatter about the glass's.", "atoms_in_the_cell": {"Hf": 14, "N": 18, "O": 43, "Zr": 21}, "structure": {"method": "A learned potential's quench, last relaxed in r²SCAN+rVV10 by our DFT code.", "cubic_cell_side_angstrom": 10.441, "positions_angstrom": {"Hf": [[9.93, 2.27, 7.62], [6.14, 2.93, 9.61], [0.69, 9.15, 2.75], [8.31, 0.46, 9.47], [7.26, 3.69, 1.98], [6.04, 5.99, 3.67], [0.41, 5.53, 7.2], [8.4, 8.24, 1.27], [5.11, 9.86, 9.61], [3.26, 10.34, 4.99], [4.89, 8.46, 2.17], [0.29, 9.71, 6.1], [5.95, 8.46, 6.55], [0.16, 4.85, 2.55]], "N": [[6.99, 4.7, 0.15], [6.75, 6.98, 5.22], [2.28, 4.65, 3.42], [8.88, 8.66, 5.87], [1.31, 1.8, 8.47], [7.73, 1.94, 3.23], [10.36, 8.81, 0.64], [7.92, 2.17, 8.42], [5.41, 1.25, 8.69], [6.75, 7.0, 7.86], [8.01, 4.92, 3.67], [10.44, 2.91, 3.47], [0.03, 3.63, 6.14], [4.57, 1.1, 6.07], [9.28, 3.69, 1.28], [6.78, 3.1, 5.88], [9.89, 10.01, 8.2], [3.52, 1.89, 3.6]], "O": [[7.01, 9.75, 0.26], [2.35, 6.07, 6.24], [8.88, 1.21, 5.94], [1.57, 0.99, 5.39], [1.62, 7.34, 2.26], [7.85, 7.23, 10.05], [9.14, 8.22, 3.22], [3.58, 3.21, 8.92], [4.9, 8.01, 0.21], [7.2, 9.66, 8.1], [3.12, 3.25, 6.26], [5.72, 4.52, 8.28], [6.63, 10.08, 5.56], [5.39, 4.1, 3.16], [3.12, 0.24, 9.74], [10.03, 1.15, 10.37], [1.15, 0.48, 1.85], [8.88, 5.92, 6.67], [6.32, 9.57, 3.11], [6.6, 7.19, 2.15], [9.55, 6.38, 1.38], [10.08, 3.99, 8.8], [4.94, 5.06, 5.68], [7.57, 1.9, 0.49], [10.18, 10.37, 4.11], [0.25, 6.05, 4.31], [4.27, 5.32, 0.48], [5.35, 2.56, 1.17], [4.2, 6.82, 3.21], [10.1, 6.55, 9.04], [0.57, 7.7, 7.04], [2.48, 2.74, 0.97], [4.12, 6.61, 8.28], [4.53, 9.04, 7.95], [3.18, 9.56, 2.99], [1.92, 5.13, 8.51], [4.76, 10.38, 1.22], [2.26, 9.91, 7.08], [1.47, 8.61, 4.69], [8.58, 10.31, 2.05], [4.03, 8.39, 5.6], [1.16, 5.02, 0.7], [1.98, 8.27, 9.37]], "Zr": [[6.68, 1.22, 6.87], [1.63, 3.48, 9.68], [8.89, 6.89, 4.75], [3.69, 4.15, 1.89], [3.73, 4.8, 7.52], [4.81, 2.97, 5.01], [1.57, 2.95, 4.75], [8.81, 7.97, 7.96], [8.2, 10.05, 4.27], [6.57, 0.75, 1.84], [3.35, 1.38, 7.86], [8.67, 3.09, 4.78], [2.37, 6.64, 4.2], [1.01, 7.1, 0.24], [2.76, 7.92, 7.44], [9.67, 1.71, 1.92], [3.12, 0.99, 1.83], [1.01, 10.24, 9.59], [8.97, 5.15, 10.24], [6.81, 5.32, 6.64], [5.82, 6.35, 9.74]]}}, "density": {"method": "The volume that VASP's r²SCAN+rVV10 gave after the learned potential's quench.", "known_error": "It was 4% from the measured density (root mean square) in 45 oxide glasses and dense films.", "g_per_cm3": 7.81}, "thermal_conductivity": {"method": "Calculated by the harmonic theory of Allen and Feldman, in r²SCAN+rVV10 without spin, by our plane-wave PAW DFT code. That relaxed the cell's atoms again at its volume, to 0.003 eV/Å, and found its force constants by perturbation theory, at 500 eV and Γ. They were interpolated to 4×4×4 wavevectors, with the long-ranged forces of the Born charges. A mode's diffusivity sums its couplings to the others by the heat flux, and we gave that sum's delta function a Gaussian's standard deviation of 1.2 meV, which is four spacings of the lower half of the modes. The modes have Bose–Einstein statistics, and the structure is frozen at every temperature. Anharmonicity, the long free paths of sound waves, any electrons' heat and a film's interfaces are left out.", "known_error": "It usually reads low, and it failed its check on films. For about 55 bulk oxide glasses at room temperature, it gave a median 0.8 of the measured value, and 0.65 to 1.1 for eight in ten. About a quarter of those were measured as diffusivities, which we multiplied by our own heat capacities. For 19 oxide and nitride films the median was 0.8 too, but that range was 0.5 to 1.6, and it predicted the changes between one laboratory's films no better than assuming none. In–Zn and In–Ga–Zn oxides read 0.45 to 0.75, and no oxide of Hf or Zr could be checked. Other temperatures are nearly unchecked, and the cold values can be much lower still, as Si₃N₄'s was at 100 K.", "at_300_k_w_per_m_k": 1.0, "along_x_y_and_z_at_300_k_w_per_m_k": [0.989, 0.989, 1.03], "by_temperature_w_per_m_k": {"100 K": 0.462, "150 K": 0.667, "200 K": 0.819, "250 K": 0.927, "300 K": 1.0, "400 K": 1.1, "500 K": 1.15, "600 K": 1.18}}, "dielectric_response": {"method": "Perturbation theory in r²SCAN+rVV10 by our DFT code, on a shifted 2×2×2 mesh, with the ions' part from the harmonic modes at Γ. One soft mode can dominate that part in a cell.", "known_error": "These weren't themselves checked against measurements. In 356 oxide cells both constants were a median 2% above those of a method in VASP, whose static constant erred by about 25% against measured oxides. That one was 1.6 to 1.8 times too high for five of nine films with much La or Zr, and only 0.4 to 0.6 of the four highest measured constants, those of Nb₂O₅, SrTa₂O₆, LaLuO₃ and a bismuth borate.", "electronic_dielectric_constant": 6.11, "static_dielectric_constant": 33.4, "mean_born_charges_e": {"Hf": 5.03, "N": -3.43, "O": -2.73, "Zr": 5.19}}, "notes_on_the_results": {"remarks": ["1 of the 6 melts showed Bragg peaks at first, and ended amorphous only when cooled again, faster."]}, "run_times": ["r²SCAN+rVV10 relaxation, perturbation theory with a field and Allen–Feldman sums in our DFT code (96 atoms): 645 s on 16 vCPUs (AMD EPYC)."]}